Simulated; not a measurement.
{"formula": "Pr5C2Cl9", "space_group": "P-1", "property": "Bader charges", "method": {"name": "r²SCAN, with Bader's analysis of the density", "program": "our DFT code", "known_error": "In our tests on ten compounds of lanthanides with 4f in the core, our DFT code's charge on the lanthanide was 0.03 to 0.08 e higher than VASP's, and no other element's differed by more."}, "notes": ["Sites are numbered by element in the order of the structure's list, and are given only where an element's atoms differ by 0.05 e or more.", "A Bader charge is not an oxidation state: in a salt it's usually smaller, and in an alloy it also counts how the atoms share the space.", "Our own script averages the atoms' charges, and gives any maximum of the density on a bond between two like atoms of a non-metal or metalloid to those atoms.", "The remaining notes are on the crystal's structure and ground state.", "Pr is calculated as trivalent, with its 4f electrons held in the core, so their moment and levels are left out. Its PAW file is pslibrary's, regenerated with an added f projector that was set by agreement with VASP.", "The gap of a halide in r²SCAN is typically 25 to 35% too narrow, by our tests."], "structure": {"cell": {"a": 8.578, "b": 8.668, "c": 12.06, "alpha": 84.41, "beta": 85.12, "gamma": 61.18}, "sites": [["Pr", "2i", 0.102, 0.2033, 0.5029], ["Pr", "2i", 0.1334, 0.7697, 0.7694], ["Pr", "2i", 0.2036, 0.1858, 0.9966], ["Pr", "2i", 0.2273, 0.429, 0.243], ["Pr", "2i", 0.3943, 0.9027, 0.2812], ["C", "2i", 0.1406, 0.1997, 0.3097], ["C", "2i", 0.1697, 0.1903, 0.1908], ["Cl", "1a", 0, 0, 0], ["Cl", "1f", 0.5, 0, 0.5], ["Cl", "2i", 0.0804, 0.8414, 0.2714], ["Cl", "2i", 0.1626, 0.3655, 0.7595], ["Cl", "2i", 0.1776, 0.5516, 0.0058], ["Cl", "2i", 0.2174, 0.8303, 0.5323], ["Cl", "2i", 0.2196, 0.46, 0.4777], ["Cl", "2i", 0.4007, 0.9053, 0.7766], ["Cl", "2i", 0.4573, 0.8274, 0.0524], ["Cl", "2i", 0.489, 0.4827, 0.7306]], "relaxed_in": "r²SCAN", "starting_structure": "a measured one from the Crystallography Open Database"}, "values": {"mean_charges_e": {"Pr": 1.95, "C": -1.35, "Cl": -0.78}, "charges_of_unlike_sites_e": {"Cl1": -0.78, "Cl2": -0.8, "Cl3": -0.79, "Cl4": -0.81, "Cl5": -0.79, "Cl6": -0.77, "Cl7": -0.76, "Cl8": -0.8, "Cl9": -0.75, "Cl10": -0.78}, "mean_basin_volumes_Å3": {"Pr": 20.4, "C": 14.9, "Cl": 28.6}}, "ground_state": {"method": "r²SCAN", "program": "our DFT code", "energy_above_hull_meV_per_atom": 0, "magnetic_order_without_4f_moments": "none"}, "run_times": {"this_property": ["Our DFT code, r²SCAN single point with Bader charges (32 atoms, 75 k-points): 48 s on 16 vCPUs (AMD EPYC)."]}}